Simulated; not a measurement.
{"material": "amorphous Al₀.₈Mg₀.₂O₁.₄ on Ge", "family": "amorphous insulators on silicon, germanium and other cubic channels", "design": {"channel": "Ge", "host": "Al", "guest": "Mg", "share": 0.2, "nitrogen": 0}, "what": "one periodic stack of amorphous Al₀.₈Mg₀.₂O₁.₄ and Ge(001), with two interfaces", "formula": "Al52Mg13Ge88O107", "method": "A stack is periodic, with two abrupt interfaces on Ge(001), and has no native oxide, interlayer, hydrogen or fixed charge. The insulator has just enough extra anions to take the electrons of the faces' cut bonds. The insulator was melted and quenched between the faces by the learned potential PET-MAD, with every mass set to 25 u, under restraints that keep the channel whole, its back bonds free of anions, the anions apart and the film unpolarised. Then r²SCAN relaxed it for up to about eight steps at one k-point, with the channel's inner planes held, and lined up the two sides by the potentials at their atoms. The insulator's edges are medians over 6 cells of the glass alone, which PET-MAD quenched and r²SCAN relaxed. They are from PBE0 with 1/ε∞ of exact exchange, in one snapshot of PET-MAD's zero-point and 300 K vibrations. The channel's edges are HSE06's at r²SCAN's lattice, with the valence edge raised as spin–orbit coupling raises r²SCAN's. The code is our DFT code, but for the channel's lattice and spin–orbit shift and the glass's ε∞, which are VASP's.", "check_against_measurements": {"summary": "This method failed its check, against internal photoemission from one group on 12 channels and photoemission from seven groups on silicon. Between channels, a change in the insulator's conduction edge over the channel's valence edge was 0.68 eV off (root mean square), where 0.5 was allowed and predicting no change gives 0.70. A change of insulator was 0.69 eV off for electrons, against 0.64, and 0.87 for holes, against 0.92. Without silica, both were about twice as far off as predicting no change. Against internal photoemission, the conduction edges of insulators other than silica lay 0.5 eV too low on silicon, on average, and 0.5 eV too high on germanium. Barriers for holes were 0.7 eV too high on average, and Al₂O₃'s and HfO₂'s on silicon 0.9 to 2.3 eV too high. Nine of the alloy channels weren't compared, SiGe among them. The channel's gap, which the barrier for electrons subtracts, is unchecked, as are the density, the permittivity and the bonds.", "properties": {}}, "caveats": ["The potential feels no long-range field, and it sets where the ions near the interface end up, and so the interface's dipole. Melting eight pairs again in r²SCAN moved their mean barriers by up to 0.7 eV, and the standard errors leave that out.", "A stack has a gap if r²SCAN gives it over 0.3 eV at its one k-point. The others are averaged in, and the mean is unsound if they are the majority.", "By our own rule, a cell is partly crystallised if its cations' strongest Bragg peak is over half a perfect crystal's. Glassy ones have 0.15 to 0.4 of it, and some lie between.", "The hybrid's gaps of these glasses can miss those of real films by about 2 eV either way. Silica's is 9.9 eV against a measured 8.9 (Afanas'ev and Stesmans, 2000)."], "against_photoemission": "This very pair wasn't compared. In the check's Al₂O₃ on Ge, the insulator's conduction edge over the channel's valence edge is 0.58 eV above one group's measured value, and the barrier for holes is 0.48 eV above what follows from that group's gap of the insulator. This design may miss by another amount.", "this_stack": {"electron_barrier_ev": 3.007, "hole_barrier_ev": 3.357, "r2scan_gap_at_one_k_point_ev": 0.193}, "mean_of_all_stacks": {"electron_barrier_ev": 2.925, "hole_barrier_ev": 3.44, "percent_with_a_gap": 70.0}, "partly_crystallised": false, "strongest_bragg_peak_of_the_cations": 0.164, "mean_atom_of_the_channel_faces": {"bonds_to_insulator_anions": 1.875, "bonds_to_insulator_cations": 0.0, "bonds_along_the_face": 0.125, "share_with_under_four_bonds": 0.0}, "largest_force_left_ev_angstrom": 0.2, "quench_ps": 13.8, "structure_from_learned_potential": {"lattice_angstrom": [[11.361, 0.0, 0.0], [0.0, 11.361, 0.0], [0.0, 0.0, 33.287]], "sites_fractional": [["Ge", 0.0401, 0.0426, 0.4315], ["Ge", 0.2577, 0.2527, 0.4349], ["Ge", 0.0174, 0.5365, 0.4269], ["Ge", 0.233, 0.7318, 0.4358], ["Ge", 0.5199, 0.042, 0.4322], ["Ge", 0.7412, 0.2274, 0.4211], ["Ge", 0.5444, 0.5384, 0.43], ["Ge", 0.7516, 0.7689, 0.4267], ["Ge", 0.1325, 0.3819, 0.3897], ["Ge", 0.3815, 0.14, 0.3863], ["Ge", 0.1374, 0.883, 0.3902], ["Ge", 0.3789, 0.6297, 0.39], ["Ge", 0.6355, 0.3856, 0.3853], ["Ge", 0.8851, 0.1191, 0.3827], ["Ge", 0.6196, 0.8937, 0.387], ["Ge", 0.8814, 0.6453, 0.3827], ["Ge", 0.0055, 0.2571, 0.3434], ["Ge", 0.2579, 0.0054, 0.3442], ["Ge", 0.0114, 0.7648, 0.3423], ["Ge", 0.2565, 0.503, 0.3444], ["Ge", 0.5054, 0.261, 0.3426], ["Ge", 0.7535, 0.9985, 0.3412], ["Ge", 0.4997, 0.7555, 0.3445], ["Ge", 0.7589, 0.5075, 0.342], ["Ge", 0.125, 0.125, 0.2986], ["Ge", 0.375, 0.375, 0.2986], ["Ge", 0.125, 0.625, 0.2986], ["Ge", 0.375, 0.875, 0.2986], ["Ge", 0.625, 0.125, 0.2986], ["Ge", 0.875, 0.375, 0.2986], ["Ge", 0.625, 0.625, 0.2986], ["Ge", 0.875, 0.875, 0.2986], ["Ge", 0.0, 0.0, 0.256], ["Ge", 0.25, 0.25, 0.256], ["Ge", 0.0, 0.5, 0.256], ["Ge", 0.25, 0.75, 0.256], ["Ge", 0.5, 0.0, 0.256], ["Ge", 0.75, 0.25, 0.256], ["Ge", 0.5, 0.5, 0.256], ["Ge", 0.75, 0.75, 0.256], ["Ge", 0.125, 0.375, 0.2133], ["Ge", 0.375, 0.125, 0.2133], ["Ge", 0.125, 0.875, 0.2133], ["Ge", 0.375, 0.625, 0.2133], ["Ge", 0.625, 0.375, 0.2133], ["Ge", 0.875, 0.125, 0.2133], ["Ge", 0.625, 0.875, 0.2133], ["Ge", 0.875, 0.625, 0.2133], ["Ge", 0.0, 0.25, 0.1706], ["Ge", 0.25, 0.0, 0.1706], ["Ge", 0.0, 0.75, 0.1706], ["Ge", 0.25, 0.5, 0.1706], ["Ge", 0.5, 0.25, 0.1706], ["Ge", 0.75, 0.0, 0.1706], ["Ge", 0.5, 0.75, 0.1706], ["Ge", 0.75, 0.5, 0.1706], ["Ge", 0.125, 0.125, 0.128], ["Ge", 0.375, 0.375, 0.128], ["Ge", 0.125, 0.625, 0.128], ["Ge", 0.375, 0.875, 0.128], ["Ge", 0.625, 0.125, 0.128], ["Ge", 0.875, 0.375, 0.128], ["Ge", 0.625, 0.625, 0.128], ["Ge", 0.875, 0.875, 0.128], ["Ge", 0.9933, 0.0021, 0.0835], ["Ge", 0.2486, 0.2554, 0.0864], ["Ge", 0.9995, 0.4954, 0.0863], ["Ge", 0.2513, 0.7503, 0.0837], ["Ge", 0.4995, 0.9965, 0.089], ["Ge", 0.7552, 0.2512, 0.0831], ["Ge", 0.4978, 0.4999, 0.0823], ["Ge", 0.7502, 0.7522, 0.0856], ["Ge", 0.1147, 0.365, 0.0428], ["Ge", 0.3793, 0.1253, 0.0504], ["Ge", 0.1166, 0.8718, 0.0436], ["Ge", 0.3744, 0.6289, 0.0375], ["Ge", 0.626, 0.371, 0.0402], ["Ge", 0.8732, 0.125, 0.0357], ["Ge", 0.6235, 0.8825, 0.0451], ["Ge", 0.872, 0.6189, 0.0466], ["Ge", 0.0379, 0.2118, 0.9928], ["Ge", 0.2492, 0.0068, 0.0101], ["Ge", 0.9993, 0.7316, 0.0029], ["Ge", 0.209, 0.5199, 0.0034], ["Ge", 0.5257, 0.2074, 0.0048], ["Ge", 0.6948, 0.0406, 0.0007], ["Ge", 0.5335, 0.7411, 0.9975], ["Ge", 0.7399, 0.5153, 0.0003], ["Al", 0.1969, 0.317, 0.6855], ["O", 0.6316, 0.4533, 0.7746], ["O", 0.0007, 0.0015, 0.4801], ["Al", 0.4087, 0.7217, 0.837], ["O", 0.4339, 0.4602, 0.9214], ["Al", 0.8863, 0.7656, 0.8542], ["Al", 0.3452, 0.3448, 0.9379], ["Al", 0.0567, 0.5509, 0.8601], ["Al", 0.9391, 0.2777, 0.658], ["O", 0.3041, 0.78, 0.4777], ["Al", 0.0135, 0.4025, 0.7422], ["O", 0.5023, 0.8924, 0.6221], ["O", 0.0848, 0.9002, 0.7895], ["O", 0.0796, 0.5459, 0.7331], ["Al", 0.4799, 0.9693, 0.857], ["Al", 0.6565, 0.3511, 0.6691], ["Al", 0.7139, 0.1176, 0.8013], ["O", 0.3276, 0.2996, 0.4783], ["O", 0.0542, 0.4488, 0.5389], ["O", 0.6073, 0.1348, 0.6182], ["O", 0.3102, 0.7621, 0.9193], ["O", 0.4052, 0.7897, 0.6885], ["O", 0.2713, 0.7991, 0.838], ["O", 0.6703, 0.0763, 0.7482], ["Al", 0.4435, 0.1456, 0.806], ["Al", 0.316, 0.0661, 0.7139], ["Al", 0.5434, 0.0252, 0.6478], ["O", 0.2455, 0.2159, 0.7227], ["O", 0.7424, 0.4765, 0.6882], ["Mg", 0.1445, 0.7464, 0.8027], ["O", 0.2957, 0.5173, 0.5199], ["Al", 0.7841, 0.6155, 0.6644], ["Al", 0.5512, 0.7202, 0.6956], ["Mg", 0.4264, 0.4382, 0.7201], ["Al", 0.1897, 0.5111, 0.5551], ["O", 0.4972, 0.3725, 0.5463], ["O", 0.5467, 0.4033, 0.8473], ["O", 0.4021, 0.6355, 0.6255], ["Al", 0.9327, 0.9298, 0.7842], ["O", 0.0401, 0.3425, 0.6939], ["O", 0.1579, 0.112, 0.9852], ["O", 0.7414, 0.4331, 0.5037], ["O", 0.5571, 0.306, 0.7072], ["O", 0.4098, 0.1137, 0.7562], ["O", 0.7379, 0.6275, 0.7592], ["O", 0.8644, 0.6482, 0.535], ["O", 0.3545, 0.928, 0.9832], ["O", 0.1195, 0.5796, 0.8122], ["O", 0.0629, 0.4058, 0.8749], ["Al", 0.6184, 0.7608, 0.9004], ["O", 0.2465, 0.8243, 0.6166], ["Al", 0.2561, 0.2701, 0.5935], ["O", 0.704, 0.7965, 0.5791], ["Al", 0.0959, 0.2787, 0.9005], ["Al", 0.0206, 0.3167, 0.5639], ["Al", 0.5356, 0.2621, 0.59], ["Mg", 0.2771, 0.0952, 0.8842], ["Mg", 0.9983, 0.1904, 0.815], ["O", 0.8576, 0.2722, 0.4516], ["O", 0.9097, 0.7739, 0.9634], ["Mg", 0.2901, 0.5871, 0.9126], ["Al", 0.2261, 0.2496, 0.7768], ["O", 0.2891, 0.4378, 0.6848], ["Al", 0.7216, 0.9597, 0.7179], ["O", 0.3933, 0.2096, 0.5941], ["Al", 0.2224, 0.9821, 0.7935], ["O", 0.3191, 0.4469, 0.7696], ["O", 0.7714, 0.8063, 0.8939], ["Mg", 0.26, 0.5393, 0.6393], ["O", 0.5613, 0.2339, 0.7852], ["Mg", 0.7744, 0.5958, 0.4897], ["O", 0.804, 0.477, 0.9561], ["O", 0.9973, 0.817, 0.6257], ["Al", 0.5184, 0.5115, 0.8826], ["O", 0.8423, 0.0694, 0.5954], ["Al", 0.3923, 0.8826, 0.9347], ["O", 0.2039, 0.0076, 0.6766], ["Al", 0.9493, 0.9485, 0.5949], ["O", 0.578, 0.0588, 0.8299], ["Al", 0.6481, 0.4104, 0.5435], ["Al", 0.365, 0.8991, 0.5051], ["O", 0.6973, 0.0041, 0.6684], ["O", 0.111, 0.6572, 0.5658], ["O", 0.9674, 0.1274, 0.6647], ["O", 0.6391, 0.6656, 0.6555], ["O", 0.2857, 0.9352, 0.7467], ["O", 0.1409, 0.6484, 0.8899], ["O", 0.0894, 0.5973, 0.6479], ["Al", 0.0484, 0.6525, 0.695], ["O", 0.7796, 0.033, 0.5185], ["O", 0.8588, 0.6229, 0.6177], ["O", 0.1102, 0.6313, 0.9866], ["O", 0.8682, 0.0578, 0.8039], ["O", 0.0944, 0.3333, 0.7799], ["Al", 0.8069, 0.7567, 0.7446], ["O", 0.9099, 0.6153, 0.8655], ["O", 0.192, 0.2313, 0.6416], ["O", 0.9714, 0.8896, 0.5474], ["Al", 0.8808, 0.9272, 0.5044], ["O", 0.7603, 0.2535, 0.8219], ["O", 0.1415, 0.7824, 0.6942], ["Mg", 0.0155, 0.6045, 0.5146], ["O", 0.4464, 0.994, 0.474], ["Mg", 0.1578, 0.8471, 0.5623], ["Mg", 0.3829, 0.4204, 0.8231], ["Al", 0.1378, 0.8789, 0.6487], ["Al", 0.7582, 0.1178, 0.6371], ["O", 0.6627, 0.6436, 0.447], ["O", 0.0207, 0.2773, 0.9473], ["O", 0.4619, 0.8439, 0.5409], ["Al", 0.8724, 0.3628, 0.4921], ["O", 0.2372, 0.4271, 0.596], ["O", 0.964, 0.3323, 0.6112], ["O", 0.426, 0.0058, 0.9046], ["O", 0.9076, 0.2592, 0.5316], ["Al", 0.5844, 0.6036, 0.7697], ["O", 0.6417, 0.6337, 0.9887], ["Al", 0.842, 0.8893, 0.9362], ["O", 0.4622, 0.0727, 0.6888], ["Al", 0.7674, 0.6581, 0.5743], ["Al", 0.5688, 0.8543, 0.5744], ["O", 0.2541, 0.6917, 0.7592], ["O", 0.1453, 0.2213, 0.5585], ["Mg", 0.8025, 0.5625, 0.907], ["O", 0.514, 0.8185, 0.8654], ["Al", 0.1102, 0.1031, 0.6481], ["O", 0.5727, 0.3815, 0.6266], ["Al", 0.2774, 0.7973, 0.7224], ["O", 0.0909, 0.9997, 0.61], ["O", 0.1539, 0.1187, 0.7929], ["O", 0.5149, 0.5925, 0.7228], ["O", 0.0111, 0.8519, 0.8671], ["O", 0.3512, 0.023, 0.8292], ["Mg", 0.5456, 0.5506, 0.6148], ["O", 0.4327, 0.2539, 0.9671], ["O", 0.8233, 0.8098, 0.472], ["O", 0.0607, 0.1471, 0.8715], ["O", 0.859, 0.9066, 0.7365], ["Al", 0.3994, 0.4157, 0.5057], ["O", 0.8709, 0.3985, 0.7559], ["O", 0.1506, 0.1454, 0.4543], ["Al", 0.6405, 0.3418, 0.8112], ["Mg", 0.1482, 0.0957, 0.5152], ["O", 0.9347, 0.003, 0.9274], ["O", 0.3359, 0.2568, 0.8174], ["O", 0.7174, 0.9513, 0.9591], ["O", 0.6838, 0.2619, 0.5618], ["O", 0.864, 0.7934, 0.8011], ["O", 0.6597, 0.5466, 0.5707], ["O", 0.5068, 0.4833, 0.4759], ["O", 0.245, 0.4565, 0.9573], ["O", 0.6337, 0.1417, 0.4478], ["O", 0.1839, 0.9543, 0.8997], ["O", 0.1089, 0.6408, 0.4561], ["O", 0.5067, 0.6919, 0.7996], ["Al", 0.5408, 0.1681, 0.7327], ["Al", 0.1881, 0.7993, 0.8863], ["Al", 0.3844, 0.7856, 0.6334], ["O", 0.2529, 0.2561, 0.908], ["Al", 0.7556, 0.4797, 0.7421], ["Al", 0.0112, 0.6655, 0.6088], ["O", 0.5301, 0.797, 0.946], ["O", 0.6347, 0.608, 0.8942], ["O", 0.888, 0.679, 0.7014], ["O", 0.3901, 0.5798, 0.8591], ["Al", 0.7946, 0.1551, 0.5483], ["O", 0.6591, 0.814, 0.7221], ["Al", 0.0372, 0.999, 0.8901], ["O", 0.2394, 0.9583, 0.5282], ["O", 0.779, 0.2552, 0.6621], ["O", 0.9325, 0.5009, 0.471], ["Al", 0.2016, 0.5473, 0.7679]]}, "structure_after_r2scan": {"lattice_angstrom": [[11.361, 0.0, 0.0], [0.0, 11.361, 0.0], [0.0, 0.0, 33.287]], "sites_fractional": [["Ge", 0.0293, 0.0349, 0.4269], ["Ge", 0.2522, 0.2417, 0.4299], ["Ge", 0.012, 0.5385, 0.429], ["Ge", 0.2324, 0.7316, 0.4304], ["Ge", 0.5269, 0.0449, 0.4318], ["Ge", 0.752, 0.2357, 0.4234], ["Ge", 0.531, 0.531, 0.4291], ["Ge", 0.75, 0.7485, 0.4237], ["Ge", 0.1268, 0.3827, 0.3905], ["Ge", 0.3837, 0.1336, 0.384], ["Ge", 0.1334, 0.8808, 0.3867], ["Ge", 0.3751, 0.6263, 0.3863], ["Ge", 0.6333, 0.3828, 0.3857], ["Ge", 0.8807, 0.1226, 0.3806], ["Ge", 0.6216, 0.8877, 0.3881], ["Ge", 0.881, 0.6345, 0.3801], ["Ge", 0.0056, 0.2576, 0.3431], ["Ge", 0.2575, 0.0035, 0.3429], ["Ge", 0.0079, 0.7609, 0.3414], ["Ge", 0.2519, 0.4985, 0.3436], ["Ge", 0.5056, 0.2591, 0.3422], ["Ge", 0.7508, 0.9963, 0.3416], ["Ge", 0.4998, 0.7554, 0.3441], ["Ge", 0.7548, 0.5026, 0.3414], ["Ge", 0.125, 0.125, 0.2986], ["Ge", 0.375, 0.375, 0.2986], ["Ge", 0.125, 0.625, 0.2986], ["Ge", 0.375, 0.875, 0.2986], ["Ge", 0.625, 0.125, 0.2986], ["Ge", 0.875, 0.375, 0.2986], ["Ge", 0.625, 0.625, 0.2986], ["Ge", 0.875, 0.875, 0.2986], ["Ge", 0.0, 0.0, 0.256], ["Ge", 0.25, 0.25, 0.256], ["Ge", 0.0, 0.5, 0.256], ["Ge", 0.25, 0.75, 0.256], ["Ge", 0.5, 0.0, 0.256], ["Ge", 0.75, 0.25, 0.256], ["Ge", 0.5, 0.5, 0.256], ["Ge", 0.75, 0.75, 0.256], ["Ge", 0.125, 0.375, 0.2133], ["Ge", 0.375, 0.125, 0.2133], ["Ge", 0.125, 0.875, 0.2133], ["Ge", 0.375, 0.625, 0.2133], ["Ge", 0.625, 0.375, 0.2133], ["Ge", 0.875, 0.125, 0.2133], ["Ge", 0.625, 0.875, 0.2133], ["Ge", 0.875, 0.625, 0.2133], ["Ge", 0.0, 0.25, 0.1706], ["Ge", 0.25, 0.0, 0.1706], ["Ge", 0.0, 0.75, 0.1706], ["Ge", 0.25, 0.5, 0.1706], ["Ge", 0.5, 0.25, 0.1706], ["Ge", 0.75, 0.0, 0.1706], ["Ge", 0.5, 0.75, 0.1706], ["Ge", 0.75, 0.5, 0.1706], ["Ge", 0.125, 0.125, 0.128], ["Ge", 0.375, 0.375, 0.128], ["Ge", 0.125, 0.625, 0.128], ["Ge", 0.375, 0.875, 0.128], ["Ge", 0.625, 0.125, 0.128], ["Ge", 0.875, 0.375, 0.128], ["Ge", 0.625, 0.625, 0.128], ["Ge", 0.875, 0.875, 0.128], ["Ge", 0.9927, 0.0002, 0.0838], ["Ge", 0.2494, 0.253, 0.086], ["Ge", 0.9987, 0.4944, 0.086], ["Ge", 0.2507, 0.7484, 0.0834], ["Ge", 0.4993, 0.9949, 0.0887], ["Ge", 0.7538, 0.2502, 0.0826], ["Ge", 0.4961, 0.4992, 0.0822], ["Ge", 0.7497, 0.7504, 0.0853], ["Ge", 0.1115, 0.3601, 0.042], ["Ge", 0.3751, 0.1188, 0.0486], ["Ge", 0.1115, 0.8663, 0.043], ["Ge", 0.3689, 0.6229, 0.0357], ["Ge", 0.6191, 0.3666, 0.0393], ["Ge", 0.8675, 0.1174, 0.0354], ["Ge", 0.62, 0.8772, 0.0438], ["Ge", 0.8675, 0.6142, 0.0451], ["Ge", 0.0316, 0.2037, 0.9929], ["Ge", 0.2419, 0.0001, 0.0089], ["Ge", 0.9948, 0.7249, 0.001], ["Ge", 0.2014, 0.514, 0.0013], ["Ge", 0.5183, 0.2024, 0.0025], ["Ge", 0.6883, 0.033, 0.9989], ["Ge", 0.5289, 0.7332, 0.9961], ["Ge", 0.7329, 0.5102, 0.9991], ["Al", 0.177, 0.2728, 0.6823], ["O", 0.6128, 0.4196, 0.7727], ["O", 0.9894, 0.9948, 0.4759], ["Al", 0.3923, 0.7004, 0.8319], ["O", 0.4105, 0.4432, 0.9165], ["Al", 0.8654, 0.7429, 0.8532], ["Al", 0.327, 0.3288, 0.9361], ["Al", 0.0344, 0.5255, 0.8579], ["Al", 0.9151, 0.2385, 0.6555], ["O", 0.322, 0.7815, 0.4676], ["Al", 0.9938, 0.3559, 0.7397], ["O", 0.4776, 0.8563, 0.6214], ["O", 0.0643, 0.8526, 0.7836], ["O", 0.0631, 0.4972, 0.7293], ["Al", 0.4682, 0.9439, 0.8553], ["Al", 0.6367, 0.3131, 0.6668], ["Al", 0.701, 0.0801, 0.8], ["O", 0.3295, 0.279, 0.4723], ["O", 0.0157, 0.3844, 0.5289], ["O", 0.5889, 0.0906, 0.6142], ["O", 0.2928, 0.7459, 0.9134], ["O", 0.3843, 0.7467, 0.6871], ["O", 0.251, 0.7823, 0.8299], ["O", 0.649, 0.0453, 0.7467], ["Al", 0.4219, 0.1103, 0.8032], ["Al", 0.293, 0.0238, 0.7123], ["Al", 0.5253, 0.9879, 0.6472], ["O", 0.2189, 0.1704, 0.7197], ["O", 0.7208, 0.439, 0.6858], ["Mg", 0.1214, 0.7029, 0.8012], ["O", 0.2568, 0.4796, 0.5128], ["Al", 0.7616, 0.5795, 0.6637], ["Al", 0.532, 0.6832, 0.6952], ["Mg", 0.4034, 0.3999, 0.7174], ["Al", 0.1425, 0.4674, 0.5458], ["O", 0.4797, 0.3496, 0.5418], ["O", 0.5206, 0.3748, 0.8443], ["O", 0.3762, 0.5962, 0.6212], ["Al", 0.9156, 0.8929, 0.7818], ["O", 0.0197, 0.2953, 0.691], ["O", 0.151, 0.1043, 0.9834], ["O", 0.7392, 0.4014, 0.5051], ["O", 0.535, 0.2681, 0.7035], ["O", 0.3855, 0.0781, 0.7535], ["O", 0.7172, 0.592, 0.7555], ["O", 0.8261, 0.6346, 0.5337], ["O", 0.3343, 0.9132, 0.9795], ["O", 0.0913, 0.5373, 0.8083], ["O", 0.0455, 0.385, 0.8747], ["Al", 0.599, 0.7365, 0.8987], ["O", 0.2313, 0.7948, 0.6152], ["Al", 0.2334, 0.2343, 0.5899], ["O", 0.6816, 0.7714, 0.5807], ["Al", 0.0782, 0.2572, 0.8994], ["Al", 0.9961, 0.2628, 0.5626], ["Al", 0.5182, 0.2234, 0.5878], ["Mg", 0.2616, 0.0795, 0.8786], ["Mg", 0.9865, 0.1508, 0.812], ["O", 0.874, 0.2838, 0.4508], ["O", 0.9042, 0.7638, 0.9612], ["Mg", 0.2704, 0.5693, 0.9087], ["Al", 0.2042, 0.1972, 0.7746], ["O", 0.2711, 0.3917, 0.6784], ["Al", 0.6996, 0.9257, 0.7173], ["O", 0.3728, 0.1794, 0.5882], ["Al", 0.209, 0.9272, 0.794], ["O", 0.2967, 0.4061, 0.7667], ["O", 0.7523, 0.7836, 0.8932], ["Mg", 0.234, 0.4949, 0.6331], ["O", 0.5242, 0.2109, 0.7816], ["Mg", 0.7555, 0.5627, 0.489], ["O", 0.7931, 0.4647, 0.9549], ["O", 0.9794, 0.7805, 0.6208], ["Al", 0.4962, 0.4898, 0.8776], ["O", 0.8191, 0.0231, 0.5899], ["Al", 0.3742, 0.8647, 0.9321], ["O", 0.1723, 0.9659, 0.6737], ["Al", 0.9311, 0.9053, 0.5883], ["O", 0.5648, 0.0294, 0.8264], ["Al", 0.6325, 0.3784, 0.542], ["Al", 0.3662, 0.8967, 0.4999], ["O", 0.6774, 0.9677, 0.6671], ["O", 0.0672, 0.6017, 0.5612], ["O", 0.9374, 0.0844, 0.6575], ["O", 0.6161, 0.6292, 0.654], ["O", 0.2679, 0.893, 0.744], ["O", 0.1254, 0.632, 0.8811], ["O", 0.0664, 0.558, 0.6451], ["Al", 0.0283, 0.6079, 0.6933], ["O", 0.7567, 0.0006, 0.5117], ["O", 0.8334, 0.5884, 0.6163], ["O", 0.1062, 0.6268, 0.983], ["O", 0.8535, 0.0234, 0.8012], ["O", 0.0716, 0.2806, 0.7768], ["Al", 0.7867, 0.7229, 0.7437], ["O", 0.8899, 0.5924, 0.8636], ["O", 0.1699, 0.1889, 0.6375], ["O", 0.9574, 0.8515, 0.539], ["Al", 0.871, 0.9115, 0.4984], ["O", 0.7328, 0.2203, 0.8179], ["O", 0.124, 0.7362, 0.6915], ["Mg", 0.9786, 0.6656, 0.5141], ["O", 0.4486, 0.0007, 0.4727], ["Mg", 0.1818, 0.8786, 0.567], ["Mg", 0.3555, 0.3796, 0.8214], ["Al", 0.1157, 0.8331, 0.6481], ["Al", 0.7456, 0.0741, 0.6346], ["O", 0.6565, 0.6286, 0.4445], ["O", 0.0043, 0.2582, 0.9462], ["O", 0.4512, 0.8388, 0.5378], ["Al", 0.8858, 0.3503, 0.4987], ["O", 0.1981, 0.388, 0.5879], ["O", 0.9429, 0.2936, 0.6089], ["O", 0.4106, 0.9857, 0.9014], ["O", 0.884, 0.2109, 0.53], ["Al", 0.5636, 0.5685, 0.7678], ["O", 0.6392, 0.6301, 0.9838], ["Al", 0.825, 0.8727, 0.9347], ["O", 0.4367, 0.0344, 0.6859], ["Al", 0.7377, 0.6306, 0.5749], ["Al", 0.5494, 0.8325, 0.5746], ["O", 0.2325, 0.6491, 0.7575], ["O", 0.1255, 0.1784, 0.5552], ["Mg", 0.7806, 0.5408, 0.9049], ["O", 0.4975, 0.792, 0.8619], ["Al", 0.0847, 0.0622, 0.6441], ["O", 0.5549, 0.3424, 0.6235], ["Al", 0.2576, 0.7544, 0.7213], ["O", 0.0715, 0.9663, 0.6026], ["O", 0.138, 0.0654, 0.792], ["O", 0.494, 0.5534, 0.7208], ["O", 0.9897, 0.8333, 0.8632], ["O", 0.3416, 0.9872, 0.826], ["Mg", 0.523, 0.5124, 0.6139], ["O", 0.4228, 0.2438, 0.9646], ["O", 0.8373, 0.7917, 0.4649], ["O", 0.0432, 0.1285, 0.8689], ["O", 0.8384, 0.8723, 0.7343], ["Al", 0.382, 0.3984, 0.5034], ["O", 0.8503, 0.3577, 0.7513], ["O", 0.1434, 0.1335, 0.4475], ["Al", 0.6127, 0.3074, 0.8088], ["Mg", 0.1328, 0.0798, 0.507], ["O", 0.9144, 0.9864, 0.9229], ["O", 0.3078, 0.2148, 0.8169], ["O", 0.7032, 0.9383, 0.9581], ["O", 0.6582, 0.2248, 0.5577], ["O", 0.8389, 0.7618, 0.7995], ["O", 0.636, 0.5153, 0.5693], ["O", 0.4888, 0.4803, 0.4751], ["O", 0.2287, 0.4434, 0.9554], ["O", 0.6386, 0.1479, 0.4461], ["O", 0.1666, 0.9368, 0.8931], ["O", 0.1053, 0.6526, 0.4513], ["O", 0.4884, 0.67, 0.7938], ["Al", 0.5174, 0.136, 0.7317], ["Al", 0.1703, 0.7829, 0.8812], ["Al", 0.3653, 0.7443, 0.6332], ["O", 0.2361, 0.2382, 0.906], ["Al", 0.7358, 0.443, 0.7403], ["Al", 0.9859, 0.6247, 0.6066], ["O", 0.5125, 0.78, 0.9433], ["O", 0.6142, 0.5842, 0.89], ["O", 0.8701, 0.6416, 0.6994], ["O", 0.37, 0.5597, 0.8535], ["Al", 0.7676, 0.1165, 0.5448], ["O", 0.6384, 0.7797, 0.7202], ["Al", 0.0187, 0.9799, 0.8869], ["O", 0.2348, 0.9516, 0.5198], ["O", 0.7567, 0.2161, 0.658], ["O", 0.9243, 0.5163, 0.4719], ["Al", 0.1798, 0.506, 0.7659]]}, "definitions": "The barrier for holes is the channel's valence edge less the insulator's, and that for electrons is the insulator's conduction edge less the channel's. By our own rule, the glass's valence edge passes over one filled level for every 20 anions, which in oxides usually puts it 0.2 to 0.7 eV under the highest, and with nitrogen can put it further. Its conduction edge passes over up to as many empty levels that are spread over fewer than ten atoms.", "run_times": ["r²SCAN and HSE06 on the channel's crystal in our DFT code (8 atoms): 44 s on 16 vCPUs (Intel Xeon).", "melt, quench and vibrations of the glass with PET-MAD, 6 runs (120 atoms): 1,024 to 1,135 s each on 4 vCPUs (Intel Xeon).", "r²SCAN relaxation of the glass in our DFT code, 6 runs (120 atoms): 125 to 513 s each on 16 vCPUs (AMD EPYC, Intel Xeon).", "levels of the glass in our DFT code, once with HSE06 and twice with dielectric-dependent PBE0, 6 runs (120 atoms): 179 to 343 s each on 16 vCPUs (AMD EPYC, Intel Xeon).", "melt and quench of the insulator on the channel with PET-MAD, 10 runs (260 atoms): 625 to 1,702 s each on 16 vCPUs (AMD EPYC, Intel Xeon).", "r²SCAN relaxation of the stack in our DFT code, 10 runs (260 atoms): 230 to 518 s each on 16 vCPUs (AMD EPYC, Intel Xeon)."]}